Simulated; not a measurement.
{"formula": "RbPm(SeO4)2", "space_group": "P-3", "property": "relaxed structure and formation energy", "method": {"name": "r²SCAN", "program": "our DFT code", "known_error": "On compounds of trivalent lanthanides with 4f in the core in our tests, it missed measured volumes by 1.5% and five formation enthalpies by 0.1 eV per atom on average. Its competing phases and elements may have used any of our builds. Put on one zero, their energies agreed within 0.13 meV per atom in nine of ten, but about one magnetic run in fifty ended in another state."}, "notes": ["A learned potential took the relaxation's first steps, and DFT finished it. No distortion of lower symmetry was looked for, except any that an order of spins or orbitals brings, so the crystal may be unstable against one.", "The hull is built from a list of measured and predicted phases of these elements, in the same method. Most of those were relaxed by a learned potential and then loosely by DFT, which in a few left the potential's cell as it was.", "The density takes Pm's mass number as 145.", "A label such as O1 counts that element's sites, in the structure's order.", "The formation energy is relative to bcc Rb, double hcp Pm, trigonal Se and O₂ molecules.", "Our list of phases has no other structure of this formula, so none was compared.", "Pm is calculated as trivalent, with its 4f electrons held in the core, so their moment and levels are left out. Its PAW file is pslibrary's, regenerated with an added f projector that was set by agreement with VASP.", "Holding 4f in the core leaves false steps in formation energy from one lanthanide to the next. In our tests against measurement, and relative to La₂O₃, the sesquioxides in plain r²SCAN are bound too weakly by 0.4 eV for each Pr, 0.25 for Nd and 0.1 for Sm, and too strongly by up to 0.1 for Tb to Er and 0.2 for Tm. Gd's and Lu's, with 4f in the valence, are 0.15 and 0.2 too weak on that scale. The steps are smaller in alloys. The energy above the hull mostly cancels these steps. A frozen 4f shell overstates the lanthanides' contraction. In our r²SCAN tests against measured cells, insulators' volumes were typically 2% too large with Pr or Nd and 1 to 2% too small with Dy to Tm, against 0.5% too large with Y, La or Lu.", "Promethium has no stable isotope, so this crystal is radioactive.", "The gap in r²SCAN is usually too narrow, but the 4f levels that are left out, above all Pr's and Tb's, can really lie inside a wide gap, and make the real one narrower still."], "structure": {"cell": {"a": 5.516, "c": 8.453}, "sites": [["Rb", "1a", 0, 0, 0], ["Pm", "1b", 0, 0, 0.5], ["Se", "2d", "1/3", "2/3", 0.2563], ["O", "2d", "1/3", "2/3", 0.0656], ["O", "6g", 0.0876, 0.3622, 0.3264]], "relaxed_in": "r²SCAN", "before_relaxation": {"source": "a calculated one from the Alexandria database", "space_group": "P-3", "cell": {"a": 5.635, "c": 8.731}, "sites": [["Rb", "1a", 0, 0, 0], ["Pm", "1b", 0, 0, 0.5], ["Se", "2d", "1/3", "2/3", 0.2644], ["O", "2d", "1/3", "2/3", 0.0763], ["O", "6g", 0.0969, 0.359, 0.3323]]}}, "values": {"formation_energy_eV_per_atom": -1.657, "energy_above_hull_meV_per_atom": 0, "band_gap_eV": 4.86, "gap_is_direct": true, "least_direct_gap_eV": 4.86, "density_g_per_cm3": 3.85, "volume_Å3_per_atom": 18.56, "magnetic_order_without_4f_moments": "none", "dimensions_of_bonding": 3, "is_polar": false, "nearest_neighbours_Å": {"Se–O": 1.61, "Pm–O": 2.33, "Rb–O": 3.23}, "neighbours": {"Rb": "12 O (6 at 3.23 and 6 at 3.30 Å) [distorted RbO₁₂ cuboctahedron]", "Pm": "6 O at 2.33 Å [PmO₆ octahedron, angles 84 to 96°]", "Se": "4 O (1 at 1.61 and 3 at 1.65 Å) [SeO₄ tetrahedron]", "O1": "1 Se at 1.61 Å and 3 Rb at 3.23 Å", "O2": "1 Se at 1.65 Å, 1 Pm at 2.33 Å and 1 Rb at 3.30 Å"}, "lowest_mixture_of_other_formulas": [{"formula": "Pm2(SeO4)3", "space_group": "R-3c", "share_of_atoms": 0.708, "formation_energy_eV_per_atom": -1.687, "structure_is_by_analogy": true}, {"formula": "Rb2SeO4", "space_group": "Pnma", "share_of_atoms": 0.292, "formation_energy_eV_per_atom": -1.547, "structure_is_from": "the Materials Project"}], "energy_above_that_mixture_meV_per_atom": -11}, "notes_on_the_results": {"notes": ["Through its 6 O, Pm shares corners with 6 Se. Through its 4 O, Se shares corners with 3 Pm. That count leaves out Rb.", "The relaxed crystal is itself among the listed phases, one from Alexandria.", "No moments survive from a start with parallel spins.", "The band gap is direct, at Γ."]}, "run_times": {"relaxation_and_ground_state": ["The learned potential PET-OMat, first guess at the structure, which DFT may not use (12 atoms): 7 s on 4 vCPUs (Intel Xeon).", "Our DFT code, r²SCAN single point, 2 runs (12 atoms): 12 s (48 k-points, spin-polarised) and 17 s (192 k-points) on 4 vCPUs (Intel Xeon).", "Our DFT code, r²SCAN relaxation (12 atoms, 48 k-points, 7 steps): 15 s on 4 vCPUs (Intel Xeon).", "Our DFT code, r²SCAN single point with band energies, 2 runs (12 atoms, 48 k-points): 11 s (bands at 3 k-points) and 17 s (bands at 52 k-points) on 4 vCPUs (Intel Xeon).", "Together these used 5.3 vCPU-minutes."]}}